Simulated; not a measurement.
{"formula": "HfPdPtGa", "space_group": "F-43m", "property": "Bader charges", "method": {"name": "r²SCAN, with Bader's analysis of the density", "program": "our DFT code", "known_error": "In our tests on over 100 crystals, our DFT code's and VASP's mean charges of an element differed by 0.01 e in the median, and by about 0.3 e at most, in perchlorates, where our DFT code's match a calculation with all the electrons."}, "notes": ["A Bader charge is not an oxidation state: in a salt it's usually smaller, and in an alloy it also counts how the atoms share the space.", "Our own script averages the atoms' charges, and gives any maximum of the density on a bond between two like atoms of a non-metal or metalloid to those atoms.", "Electrons between the atoms, as in an electride, count as an atom's unless the density has a maximum there.", "The values leave out spin–orbit coupling."], "structure": {"cell": {"a": 6.395}, "sites": [["Hf", "4a", 0, 0, 0], ["Pd", "4c", 0.25, 0.25, 0.25], ["Pt", "4d", 0.75, 0.75, 0.75], ["Ga", "4b", 0.5, 0.5, 0.5]], "relaxed_in": "r²SCAN", "starting_structure": "a calculated one from the Alexandria database"}, "values": {"mean_charges_e": {"Hf": 1.86, "Pd": -0.77, "Pt": -1.47, "Ga": 0.38}, "mean_basin_volumes_Å3": {"Hf": 12.3, "Pd": 17.9, "Pt": 21.8, "Ga": 13.4}}, "ground_state": {"method": "r²SCAN", "program": "our DFT code", "energy_above_hull_meV_per_atom": 100, "magnetic_order": "none"}, "run_times": {"this_property": ["Our DFT code, r²SCAN single point with Bader charges (4 atoms, 15×15×15 k-mesh): 21 s on 4 vCPUs (Intel Xeon)."]}}